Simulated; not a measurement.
{"formula": "LiSrNpO5", "space_group": "C2/c", "property": "relaxed structure and formation energy", "method": {"name": "r²SCAN", "program": "dft", "known_error": "On compounds of Pa to Cm in our tests, with or without rVV10, it missed over 50 measured formation enthalpies by 0.07 to 0.08 eV per atom and 147 volumes by 2.2% on average."}, "notes": ["A learned potential took the relaxation's first steps, and DFT finished it. No distortion of lower symmetry was looked for, except any that an order of spins or orbitals brings, so the crystal may be unstable against one.", "The values with spin–orbit coupling rest on a further run, with no atom moved. All the others leave it out. With Pa to Cm we haven't tested the coupling's effect on the formation energy against measurement, and it can differ much between functionals and between programs.", "The hull is built from a list of measured and predicted phases of these elements, in the same method. Most of those were relaxed by a learned potential and then loosely by DFT, which in a few left the potential's cell as it was.", "In our tests the cohesive energies of Th to Cm missed by up to 1 eV per atom.", "A label such as O1 counts that element's sites, in the structure's order.", "The formation energy is relative to bcc Li, fcc Sr (ferromagnetic in r²SCAN, unlike the real metal; the moments lower that metal by about 8 meV per Sr atom), α-Np and O₂ molecules.", "Our list of phases has no other structure of this formula, so none was compared.", "Neptunium has no stable isotope, so this crystal is radioactive.", "Where empty 5f levels set the gap, that in r²SCAN can be far narrower than a hybrid functional's, and we haven't tested it against measurement.", "With spin–orbit coupling a gap in r²SCAN is usually too narrow, so it needn't be nearer the real one than the gap without."], "structure": {"cell": {"a": 7.002, "b": 9.461, "c": 8.068, "beta": 116.14}, "sites": [["Li", "4e", 0, 0.0579, 0.25], ["Sr", "4e", 0, 0.4204, 0.25], ["Np", "4c", 0.25, 0.25, 0], ["O", "4e", 0, 0.677, 0.25], ["O", "8f", 0.0483, 0.2001, 0.0918], ["O", "8f", 0.2479, 0.4444, 0.0898]], "relaxed_in": "r²SCAN", "before_relaxation": {"source": "a calculated one from the Alexandria database", "space_group": "C2/c", "cell": {"a": 7.163, "b": 9.549, "c": 8.086, "beta": 115.97}, "sites": [["Li", "4e", 0, 0.0573, 0.25], ["Sr", "4e", 0, 0.4229, 0.25], ["Np", "4c", 0.25, 0.25, 0], ["O", "4e", 0, 0.6811, 0.25], ["O", "8f", 0.0547, 0.2017, 0.0973], ["O", "8f", 0.2468, 0.4457, 0.0865]]}}, "values": {"formation_energy_eV_per_atom": -2.828, "energy_above_hull_meV_per_atom": 44, "cohesive_energy_eV_per_atom": 5.57, "band_gap_eV": 1.26, "gap_is_direct": true, "least_direct_gap_eV": 1.26, "density_g_per_cm3": 5.7, "volume_Å3_per_atom": 14.99, "magnetic_order": "none", "formation_energy_with_spin_orbit_eV_per_atom": -2.876, "band_gap_with_spin_orbit_eV": 0.99, "least_direct_gap_with_spin_orbit_eV": 0.99, "dimensions_of_bonding": 3, "is_polar": false, "nearest_neighbours_Å": {"Np–O": 1.92, "Li–O": 1.98, "Sr–O": 2.43}, "neighbours": {"Li": "4 O at 1.98 Å [LiO₄ tetrahedron, angles 95 to 116°]", "Sr": "7 O at 2.43 to 2.82 Å", "Np": "6 O (2 at 1.92, 2 at 1.98 and 2 at 2.12 Å) [NpO₆ octahedron, uneven bonds, angles 85 to 95°]", "O1": "2 Np at 2.12 Å (142° apart) and 1 Sr at 2.43 Å", "O2": "1 Np at 1.92 Å, 1 Li at 1.98 Å and 1 Sr at 2.54 Å", "O3": "1 Np at 1.98 Å, 1 Li at 1.98 Å and 2 Sr at 2.59 and 2.82 Å"}, "shortest_distances_of_other_pairs_Å": {"Li–Sr": 3.43, "Li–Np": 3.54, "Sr–Np": 3.58}, "lowest_mixture_of_other_formulas": [{"formula": "SrNpO4", "space_group": "Pbcm", "share_of_atoms": 0.375, "formation_energy_eV_per_atom": -3.276, "structure_is_by_analogy": true}, {"formula": "Li4NpO5", "space_group": "I4/m", "share_of_atoms": 0.312, "formation_energy_eV_per_atom": -2.626, "structure_is_from": "the Materials Project"}, {"formula": "Sr2NpO5", "space_group": "P2_1/c", "share_of_atoms": 0.25, "formation_energy_eV_per_atom": -3.284, "structure_is_by_analogy": true}, {"formula": "O2", "space_group": "C2/m", "share_of_atoms": 0.062, "formation_energy_eV_per_atom": -0.028, "structure_is_from": "the Materials Project"}], "energy_above_that_mixture_meV_per_atom": 44}, "notes_on_the_results": {"notes": ["Through its 4 O, Li shares an edge with 1 Sr, and corners with 4 Sr and 4 Np. Through its 7 O, Sr shares edges with 1 Li, 2 Sr and 4 Np, and corners with 4 Li. Through its 6 O, Np shares edges with 4 Sr, and corners with 4 Li and 2 Np (Np–O–Np 142°).", "No moments survive from a start with parallel spins.", "The band gap is direct, at the zone-boundary point k = (0, 1, 0). The conduction bands are as low at the zone-boundary point k = (0.5, 0.5, −0.5), to within 0.01 eV. Here k is in the reciprocal axes of the conventional cell."]}, "run_times": {"relaxation_and_ground_state": ["The learned potential PET-OMat, first guess at the structure, which DFT may not use (16 atoms): 9 s on 4 vCPUs (AMD EPYC).", "r²SCAN single point, 2 runs (16 atoms): 12 s (30 k-points) and 54 s (45 k-points, spin-polarised) on 4 vCPUs (Intel Xeon).", "r²SCAN single point, 2 runs (16 atoms): 18 s (180 k-points) and 64 s (45 k-points, spin-polarised) on 16 vCPUs (Intel Xeon).", "r²SCAN relaxation (16 atoms, 45 k-points, 11 steps): 44 s on 16 vCPUs (Intel Xeon).", "r²SCAN single point with band energies (16 atoms, 45 k-points, bands at 109 k-points): 15 s on 16 vCPUs (Intel Xeon).", "r²SCAN single point with band energies, 2 runs (16 atoms, 45 k-points): 25 s (bands at 33 k-points) and 28 s (bands at 42 k-points) on 4 vCPUs (Intel Xeon).", "r²SCAN+SOC single point with band energies, 2 runs (16 atoms, 30 k-points): 50 s (bands at 11 k-points) and 6.0 min (with a search for the band edges over many further k-points) on 16 vCPUs (Intel Xeon).", "Together these used 2.6 vCPU-hours."]}}